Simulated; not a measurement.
{"material": "I4/mmm TiH₂(101) on Fm-3m Pb(111)", "family": "joints between two conductors", "design": {"substrate": "Pb", "film": "TiH2", "fit": 1}, "method": "One abrupt interface between two stoichiometric slabs in vacuum, at 0 K, with the film strained to the substrate. Indices are on the axes of each space group's standard setting. Each crystal was relaxed beforehand in r²SCAN+rVV10 in VASP. The learned potential PET-MAD ranked its faces and endings, and with D3 chose the arrangement, and but for magnetic metals and some other magnets set the film's thinning and inner displacements and each slab's far face, which DFT holds as they are. r²SCAN+rVV10 in our DFT code (PAW, 480 eV, dipole correction) relaxed up to 6 Å on each side of the interface, and the same atoms of each slab alone, for up to three pairs of endings. The values are those of the pair with the highest work of separation less the cost of its two cuts, which is the potential's less what the bare slabs gain in DFT.", "check_against_measurements": {"summary": "The works were compared with published values for 30 pairs. The 6 pairs of solid elements, whose values rest on estimated surface energies, were 0.27 J/m² off (root mean square), but the 24 of a metal on a carbide, nitride or boride, mostly measured as liquid drops and then raised by 28% (the median by which the solid metals' calculated surface energies exceed their liquids' measured surface tensions), were 1.3 J/m² too high on average, and their differences hardly beat predicting none (1.15 against 1.26 J/m²). The work functions of 41 faces, nearly all of elements, were 0.31 eV off, and 0.11 eV too low on average. Works between other compounds, and the distance, are unchecked. About a fifth of the library was added after this comparison: most of its magnets, ordered alloys and semimetals, every crystal of over 24 atoms, and those with Pr, Nd or a noble gas.", "properties": {"work of separation": {"bar": "missed, with an error in a change of 1.18 J/m², against a bar of 0.45 and 1.44 for predicting no change", "least_change_taken_as_resolved": "1.45 J/m²"}, "contact potential": {"bar": "missed, with an error in a change of 0.41 eV, against a bar of 0.30 and 0.82 for predicting no change", "least_change_taken_as_resolved": "0.45 eV"}}}, "warnings": ["Nothing tests how far the two crystals would react in time, or whether this interface could be grown. Other faces, endings or oxygen contents can give very different values."], "substrate": {"formula": "Pb", "space_group": "Fm-3m", "lattice_lengths_A": [4.963, 4.963, 4.963], "face": "(111)", "cells_in_the_ending": 1, "outer_planes_before_relaxing": "Pb, Pb at 2.9 Å", "bare_work_function_eV": 3.63}, "film": {"formula": "TiH2", "space_group": "I4/mmm", "lattice_lengths_A": [3.194, 3.194, 4.168], "face": "(101)", "cells_in_the_ending": 1, "outer_planes_before_relaxing": "H, Ti at 0.6 Å, H at 1.3 Å, H at 2.5 Å", "on_the_relaxed_bare_face": "each element's outermost atom lies at a depth of 0.0 Å for H and 0.9 Å for Ti", "note": "The lattice lengths are the unstrained crystal's, and the bare levels the strained film's.", "bare_work_function_eV": 4.28}, "fit": "4 cells of TiH₂(101) on 3 of Pb(111), with [1-1-1] along [1-21], in 32.0 Å² and 63 atoms; the film is strained by +0.2% and −4.9% in the plane and +2.4% along its normal", "values": {"work_of_separation_J_per_m2": 0.97, "shortest_distance_across_A": 2.39, "contact_potential_eV": 0.65}, "standard_errors": {}, "definitions": {"work_of_separation_J_per_m2": "The energy to part the interface into two relaxed slabs, with the film still strained.", "shortest_distance_across_A": "The shortest distance between an atom of the substrate and one of the film.", "contact_potential_eV": "The film's work function less the substrate's, on the bare faces that join."}, "search": ["the learned potential PET-MAD, with D3's dispersion, relaxed 32 placings, and has a work of separation of 1.03 J/m² for this one", "TiH₂ ends, before relaxing and in one cell of its face, in H, Ti at 0.6 Å, H at 1.3 Å, H at 2.5 Å"], "other_endings": [], "bonding": "shortest distance across 2.39 Å (H–Pb, the film's atom first); contacts within 1.17 times their covalent radii and 0.7 Å of both atoms' shortest: Ti–Pb 9.4 per nm² at 3.05–3.29 Å", "structure": {"cell_A": [[0.0, 6.078, 0.0], [-5.264, -3.039, 0.0], [0.0, 0.0, 36.0]], "symbols": "Pb Pb Pb Pb Pb Pb Pb Pb Pb Pb Pb Pb Pb Pb Pb H Ti H H Ti H H Ti H H Ti H H Ti H H Ti H H Ti H H Ti H H Ti H H Ti H H Ti H H Ti H H Ti H H Ti H H Ti H H Ti H", "substrate_atoms": 15, "positions_from_the_learned_potential_A": [[-3.5, 2.03, 6.54], [-3.51, 0.0, 9.3], [-1.75, 1.01, 12.22], [-3.53, 2.02, 15.02], [-3.62, -0.92, 17.97], [-5.25, -1.01, 6.54], [-5.26, -3.04, 9.3], [-3.51, -2.03, 12.22], [-0.01, 2.02, 15.05], [-5.24, 2.12, 18.12], [-1.74, 5.07, 6.54], [-1.75, 3.04, 9.3], [-5.26, 1.01, 12.22], [-1.77, -1.01, 15.1], [-1.78, 2.12, 18.05], [-4.95, -0.95, 29.46], [-0.56, 3.61, 28.66], [-4.07, 3.61, 28.02], [-0.58, 3.64, 26.81], [-4.09, 3.64, 26.11], [-4.97, -0.91, 25.43], [-4.11, 3.65, 24.2], [-4.99, -0.91, 23.52], [-0.6, 3.65, 22.81], [-5.01, -0.92, 21.62], [-0.61, 0.6, 20.91], [-4.1, 3.66, 20.29], [-4.95, 2.09, 29.46], [-0.56, 0.57, 28.66], [-4.07, 0.57, 28.02], [-0.58, 0.6, 26.81], [-4.09, 0.61, 26.11], [-4.97, 2.13, 25.43], [-4.11, 0.61, 24.2], [-4.98, 2.13, 23.52], [-0.6, 0.61, 22.81], [-5.01, 2.12, 21.62], [-0.61, 3.65, 20.9], [-4.1, 0.59, 20.29], [-2.32, 0.57, 29.46], [-3.19, 2.09, 28.66], [-1.44, 5.13, 28.02], [-3.21, 2.12, 26.81], [-1.46, 5.16, 26.11], [-2.34, 0.61, 25.43], [-1.47, 5.17, 24.2], [-2.35, 0.61, 23.53], [-3.23, 2.13, 22.83], [-2.36, 0.61, 21.63], [-3.25, -0.91, 20.98], [-1.53, 5.16, 20.28], [-2.32, 3.61, 29.46], [-3.19, -0.95, 28.66], [-1.44, 2.09, 28.02], [-3.21, -0.92, 26.81], [-1.46, 2.13, 26.11], [-2.34, 3.65, 25.43], [-1.47, 2.13, 24.2], [-2.35, 3.65, 23.53], [-3.23, -0.91, 22.86], [-2.36, 3.64, 21.63], [-3.26, 2.12, 20.94], [-1.5, 2.12, 20.36]], "relaxed_positions_A": [[-3.5, 2.03, 6.54], [-3.51, 0.0, 9.3], [-1.75, 1.01, 12.22], [-3.56, 2.04, 15.02], [-3.72, -0.88, 17.98], [-5.25, -1.01, 6.54], [-5.26, -3.04, 9.3], [-3.51, -2.03, 12.22], [-0.04, 2.0, 15.02], [-5.26, 2.17, 18.07], [-1.74, 5.07, 6.54], [-1.75, 3.04, 9.3], [-5.26, 1.01, 12.22], [-1.76, -1.02, 15.1], [-1.79, 2.2, 17.95], [-4.94, -0.96, 29.56], [-0.56, 3.6, 28.76], [-4.07, 3.6, 28.13], [-0.57, 3.63, 26.92], [-4.08, 3.63, 26.21], [-4.96, -0.92, 25.54], [-4.09, 3.65, 24.28], [-4.98, -0.91, 23.58], [-0.59, 3.65, 22.87], [-4.99, -0.91, 21.64], [-0.59, 0.6, 20.92], [-4.07, 3.66, 20.27], [-4.94, 2.08, 29.56], [-0.56, 0.56, 28.76], [-4.07, 0.56, 28.13], [-0.57, 0.59, 26.92], [-4.08, 0.6, 26.21], [-4.96, 2.12, 25.54], [-4.09, 0.61, 24.28], [-4.97, 2.13, 23.58], [-0.59, 0.61, 22.87], [-4.99, 2.12, 21.65], [-0.59, 3.65, 20.91], [-4.07, 0.59, 20.27], [-2.31, 0.56, 29.56], [-3.19, 2.08, 28.76], [-1.44, 5.12, 28.13], [-3.2, 2.11, 26.92], [-1.45, 5.15, 26.21], [-2.33, 0.6, 25.54], [-1.46, 5.17, 24.28], [-2.34, 0.61, 23.59], [-3.22, 2.13, 22.88], [-2.33, 0.62, 21.64], [-3.22, -0.91, 21.0], [-1.51, 5.17, 20.24], [-2.31, 3.6, 29.56], [-3.19, -0.96, 28.76], [-1.44, 2.08, 28.13], [-3.2, -0.93, 26.92], [-1.45, 2.12, 26.21], [-2.33, 3.64, 25.54], [-1.46, 2.13, 24.28], [-2.34, 3.65, 23.59], [-3.22, -0.91, 22.91], [-2.33, 3.64, 21.64], [-3.23, 2.13, 20.95], [-1.48, 2.12, 20.32]], "largest_force_eV_per_A": 0.037}, "run_times": ["structure search with the learned potential PET-MAD and D3 (63 atoms): 110 s on 16 vCPUs (AMD EPYC).", "r²SCAN+rVV10 relaxation of a slab in our DFT code, 3 runs (15 to 63 atoms): 36 to 149 s each on 16 vCPUs (Intel Xeon).", "r²SCAN+rVV10 single point of a slab in our DFT code, 3 runs (15 to 63 atoms): 17 to 77 s each on 16 vCPUs (Intel Xeon)."]}